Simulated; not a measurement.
{"formula": "Sc4TiO4Se4", "space_group": "C2/m", "property": "relaxed structure and formation energy", "method": {"name": "r²SCAN", "program": "dft", "known_error": "On compounds other than oxides and halides in our tests, it missed measured formation enthalpies by 0.06 eV per atom and volumes by 1.6% on average. Its competing phases and elements may have used any of our builds. Put on one zero, their energies agreed within 0.13 meV per atom in nine of ten, but about one magnetic run in fifty ended in another state."}, "notes": ["A learned potential took the relaxation's first steps, and DFT finished it. No distortion of lower symmetry was looked for, except any that an order of spins or orbitals brings, so the crystal may be unstable against one.", "The hull is built from a list of measured and predicted phases of these elements, in the same method. Most of those were relaxed by a learned potential and then loosely by DFT, which in a few left the potential's cell as it was.", "In our tests the cohesive energies of 22 transition metals missed by 0.4 eV per atom on average, and a compound carries its elements' errors in proportion.", "A label such as Sc1 counts that element's sites, in the structure's order.", "Our list of phases has no other structure of this formula, so none was compared."], "caution": "Some of these results are doubtful; see the notes after them.", "values": {"formation_energy_eV_per_atom": -2.736, "energy_above_hull_meV_per_atom": 47, "cohesive_energy_eV_per_atom": 5.99, "band_gap_eV": 0.21, "gap_is_direct": false, "least_direct_gap_eV": 0.32, "density_g_per_cm3": 4.7, "volume_Å3_per_atom": 16.53, "magnetic_order": "none", "dimensions_of_bonding": 3, "is_polar": false, "nearest_neighbours_Å": {"Ti–O": 1.93, "Sc–O": 2.06, "Ti–Se": 2.57, "Sc–Se": 2.9}, "neighbours": {"Sc1": "4 O (2 at 2.06, 1 at 2.10 and 1 at 2.20 Å) and 4 Se (2 at 2.91 and 2 at 3.16 Å) [ScO₄Se₄ square antiprism; 1 more Se at 3.73 Å]", "Sc2": "3 O (1 at 2.08 and 2 at 2.12 Å), 5 Se (2 at 2.90, 2 at 3.00 and 1 at 3.04 Å), 6 Sc at 3.35 to 3.56 Å and 2 Ti at 3.44 Å [ScO₃Se₅ square antiprism]", "Ti": "2 O at 1.93 Å (180° apart) and 4 Se at 2.57 Å [TiO₂Se₄ octahedron, angles 86 to 94°]", "O1": "1 Ti at 1.93 Å and 3 Sc (2 at 2.12 and 1 at 2.20 Å)", "O2": "4 Sc (2 at 2.06, 1 at 2.08 and 1 at 2.10 Å)", "Se1": "6 Sc (2 at 2.90, 2 at 2.91 and 2 at 3.00 Å)", "Se2": "2 Ti at 2.57 Å (86° apart) and 3 Sc (1 at 3.04 and 2 at 3.16 Å)"}, "shortest_distances_of_other_pairs_Å": {"Sc–Sc": 3.26, "Sc–Ti": 3.32, "Ti–Ti": 3.52}, "lowest_mixture_of_other_formulas": [{"formula": "Sc2O3", "space_group": "Ia-3", "share_of_atoms": 0.513, "formation_energy_eV_per_atom": -3.857, "structure_is_from": "the Materials Project"}, {"formula": "Sc2Se3", "space_group": "Fddd", "share_of_atoms": 0.256, "formation_energy_eV_per_atom": -1.97, "structure_is_from": "the Materials Project"}, {"formula": "TiSe2", "space_group": "P-3m1", "share_of_atoms": 0.231, "formation_energy_eV_per_atom": -1.297, "structure_is_from": "the Materials Project"}], "energy_above_that_mixture_meV_per_atom": 47}, "structure": {"cell": {"a": 14.874, "b": 3.518, "c": 9.244, "beta": 117.34}, "sites": [["Sc", "4i", 0.2201, 0, 0.3354], ["Sc", "4i", 0.4705, 0, 0.6617], ["Ti", "2a", 0, 0, 0], ["O", "4i", 0.0542, 0, 0.2337], ["O", "4i", 0.3157, 0, 0.5876], ["Se", "4i", 0.1167, 0, 0.6348], ["Se", "4i", 0.3694, 0, 0.9836]], "relaxed_in": "r²SCAN", "before_relaxation": {"source": "a calculated one from the Open Quantum Materials Database", "space_group": "C2/m", "cell": {"a": 14.878, "b": 3.505, "c": 9.247, "beta": 117.31}, "sites": [["Sc", "4i", 0.2198, 0, 0.3336], ["Sc", "4i", 0.4712, 0, 0.661], ["Ti", "2a", 0, 0, 0], ["O", "4i", 0.0538, 0, 0.2349], ["O", "4i", 0.3159, 0, 0.587], ["Se", "4i", 0.1167, 0, 0.6363], ["Se", "4i", 0.3675, 0, 0.983]]}}, "notes_on_the_results": {"notes": ["With a gap as narrow as this crystal's, r²SCAN can put the wrong valley lowest, as it does in Ge.", "Through its 4 O and 4 Se, Sc1 shares faces with 3 Sc and 1 Ti, edges with 5 Sc, and corners with 6 Sc and 2 Ti. Through its 3 O and 5 Se, Sc2 shares faces with 4 Sc, edges with 5 Sc and 2 Ti, and corners with 6 Sc. Through its 2 O and 4 Se, Ti shares faces with 2 Sc, edges with 4 Sc and 2 Ti, and corners with 4 Sc.", "The formation energy is relative to hcp Sc (ferromagnetic in r²SCAN, unlike the real metal; the moments lower that metal by about 40 meV per Sc atom), ω-Ti (lower in r²SCAN than its usual form), O₂ molecules and trigonal Se.", "No moments survive from a start with parallel spins.", "The band gap is indirect, from the zone-boundary point k = (1, 0, −0.5) to Γ. The least direct gap lies at Γ. Here k is in the reciprocal axes of the conventional cell.", "In r²SCAN, a gap as narrow as this crystal's is often half the real one, or less."]}, "run_times": {"relaxation_and_ground_state": ["The learned potential PET-MAD, first guess at the structure, which DFT may not use (13 atoms): 10 s on 4 vCPUs (AMD EPYC).", "r²SCAN single point, 4 runs (13 atoms): from 12 s (60 k-points, light settings) to 24 s (192 k-points) on 4 vCPUs (AMD EPYC), summing to 74 s.", "r²SCAN relaxation (13 atoms, 96 k-points, 6 steps): 12 s on 16 vCPUs (AMD EPYC).", "r²SCAN single point with band energies (13 atoms, 108 k-points, bands at 168 k-points): 16 s on 16 vCPUs (AMD EPYC).", "r²SCAN single point with band energies (13 atoms, 108 k-points, bands at 23 k-points): 21 s on 4 vCPUs (AMD EPYC).", "Together these used 14 vCPU-minutes."]}}